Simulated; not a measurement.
{"formula": "Cs2Na2NpTe4", "space_group": "C2/m", "property": "magnetic ground state among collinear orders", "method": {"name": "r²SCAN+rVV10", "program": "dft", "known_error": "On compounds of Ce, Yb and the actinides in our tests, it told rightly whether a magnet has a net moment or is an antiferromagnet in 29 of 41, and gave moments to 30 of 43 that have no magnetic order."}, "notes": ["The moments are spins alone, and a site's is that within a sphere whose radius is about 0.4 of its atom's shortest bond.", "A label such as Te1 counts that element's sites, in the structure's order.", "The values with spin–orbit coupling rest on a further run, with no atom moved and the spins started along c. All the others leave it out. A small change in an actinide's spin doesn't show that the coupling matters little.", "A partly filled 5f shell has several states in r²SCAN, and a calculation can end in one that is up to 0.1 eV per atom above the lowest, with another gap and another ranking of the magnetic orders.", "The moments on neptunium are the spins alone, without the orbital moment, which opposes the spin and is usually as large or larger. The real moments on neptunium, and their order, may be quite different, or they may vanish.", "The fillings of the 5f orbitals in these states weren't compared, so some of the difference between them may not be a coupling of the spins.", "With moments on an open 5f shell, the gap in r²SCAN+rVV10 was typically one to two thirds of HSE06's in our tests, both without spin–orbit coupling, which may narrow them.", "With spin–orbit coupling a gap in r²SCAN+rVV10 is usually too narrow, so it needn't be nearer the real one than the gap without."], "caution": "Some of these results are doubtful; see the notes after them.", "values": {"magnetic_order": "antiferromagnetic", "kind_of_order_is_decided_in_this_method": true, "net_moment_μB_per_formula_unit": 0.0, "site_moments_μB": {"Np": [3.35, -3.35], "Te1": [0.06, -0.06]}, "with_spin_orbit": {"sizes_of_spin_moments_μB": {"Np": 3.16}}, "without_it_on_the_same_k_points": {"sizes_of_spin_moments_μB": {"Np": 3.35}}, "list_of_orders": [{"order": "the ground state's order (spins opposed in all of the Np–Np pairs at 4.72 Å, all at 8.82 Å and half at 9.15 Å)", "energy_meV_per_magnetic_atom": -146}, {"order": "spins opposed in all of the Np–Np pairs at 4.72 Å, none at 8.82 Å and half at 9.15 Å", "energy_meV_per_magnetic_atom": -146}, {"order": "spins opposed in none of the Np–Np pairs at 4.72 Å, all at 8.82 Å and none at 9.15 Å", "energy_meV_per_magnetic_atom": -1.1}, {"order": "parallel spins", "energy_meV_per_magnetic_atom": 0}]}, "structure": {"cell": {"a": 17.52, "b": 4.739, "c": 8.828, "beta": 110.13}, "sites": [["Cs", "4i", 0.1345, 0, 0.5669], ["Na", "4i", 0.3196, 0, 0.0248], ["Np", "2a", 0, 0, 0], ["Te", "4i", 0.1852, 0, 0.1812], ["Te", "4i", 0.494, 0, 0.2298]], "relaxed_in": "r²SCAN+rVV10", "starting_structure": "a calculated one from the Alexandria database"}, "ground_state": {"method": "r²SCAN+rVV10", "program": "dft", "energy_above_hull_meV_per_atom": 49}, "notes_on_the_results": {"notes": ["By their coarse meshes of k-points, the list's energies can be several meV off.", "Spins are opposed in all of the Np–Np pairs at 4.74 Å. The spins form alternating (1 1 −1) layers, 4.2 Å apart.", "This is the lowest state found from six collinear starts. The list's distances and energies, per Np, are from rougher runs with fewer k-points, on the structure relaxed from parallel spins. With the two compared states relaxed and with the full k-points, this state lies 153 meV per Np below parallel spins. The list leaves out further states, from +0.2 up."]}}